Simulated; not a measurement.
{"material": "amorphous SiO₂/largely crystalline HfO₂ with an oxide layer of 50% Ba and 50% Yb", "family": "dipole layers between amorphous silica and largely crystalline hafnia", "design": {"dopant": "Ba", "codopant": "Yb", "share": 50}, "added_cations_1e14_per_cm2": {"Ba": 3.63, "Yb": 3.63}, "method": "Learned potentials made this structure. NEP89 quenched the two films, and PET-MAD relaxed them, and then, with every mass set to 25 u, melted the middle of the stack at 5000 K, held it at 3200 K for 4.5 ps, cooled it to 1400 K in 9 ps and then to 100 K, and relaxed it. r²SCAN in VASP at 420 eV (PAW, Γ point, dipole correction) then relaxed it for up to 12 steps, towards 0.12 eV/Å. Atoms tagged 0 stayed where the potentials put them, and those tagged 2 moved as one body. A threshold shift is the vacuum step of a blank, which is the same stack with a layer of HfO₂, less this stack's. The learned potential is poor for open 4f shells, so it melted Lu in place of Yb, and only the DFT relaxation tells the two apart. There Yb is trivalent, with its 4f electrons held in the core, so their levels are left out of the gap. Our DFT code has no PAW file of Eu, Gd or Yb with 4f in the core, so VASP calculated these cells. The undoped ones are our DFT code's.", "check_against_measurements": "This method missed its check: for six elements, differences between mean shifts were 0.32 V off, where 0.25 was allowed and predicting no change gives 0.44. That supports a large change's direction, and not its size. The other quantities are unchecked. No measured shift was compared for Ba. No measured shift was compared for Yb.", "limits": "There is no silicon channel, gate metal or fixed charge, and the layer was put at the interface by hand. The potentials have no explicit long-range electrostatics. PET-MAD's energies favour large dipoles more than r²SCAN's do, so it probably exaggerates differences between layers. The slab's free faces can set its gap. The melt's height is fixed by an assumed volume for each oxide, which the added thickness mostly repeats.", "note": "This is one small glass. Its step scatters from glass to glass by 0.6 to 1.2 V, depending on the layer, so only the mean of many is a prediction. A state's shares are of its weight inside VASP's PAW spheres, and another division would give other shares.", "zero_of_the_shifts": "The blank only adds HfO₂ to HfO₂, which should shift nothing, yet its vacuum step lies 0.26 ± 0.05 V from that of the stack with no layer, for an unknown cause. So the zero of these shifts is unsure by about that much, and those from the blank were mostly more negative than the measured ones.", "threshold_shift_of_all_cells_V": {"mean": -0.922, "standard_error": 0.08, "cells": 127, "mean_from_the_stack_with_no_layer": -0.654}, "r2SCAN": {"vacuum_step_hafnia_less_silica_eV": -0.004, "slab_gap_eV": 4.183, "highest_filled_state_shares": {"O": 0.91, "Si": 0.0, "Hf": 0.06, "Ba": 0.01, "Yb": 0.02}, "lowest_empty_state_shares": {"O": 0.55, "Si": 0.32, "Hf": 0.02, "Ba": 0.02, "Yb": 0.09}, "threshold_shift_V": -0.994, "largest_force_left_eV_per_angstrom": 0.215, "dopants": {"Ba": {"effective_coordination_number": 5.98, "oxygen_bond_angstrom": 2.664, "share_of_its_oxygens_on_Si": 0.57, "share_of_its_oxygens_on_Hf": 0.39}, "Yb": {"effective_coordination_number": 4.42, "oxygen_bond_angstrom": 2.156, "share_of_its_oxygens_on_Si": 0.31, "share_of_its_oxygens_on_Hf": 0.69}}, "Si_O_Si_bridges": 43, "oxygens_on_one_Si": 10, "O_O_bonds": 0}, "structure_from_the_learned_potentials": {"cell_angstrom": [10.5, 10.5, 30.0], "elements": "O O Si Si Si Si O Si O O O Si O O O O O O O O Si Si Si Si O O O O O O O Si O O O O O O Si O Si O O O Si Si Si Si O O Si Si Si O O O Si O O O O O O Si Si Si O O O O O O Hf O O O Hf O Hf O O Hf Hf O Hf O O O O Hf O Hf Hf O O O O O O O O O O O O O O O O Hf O O Hf Hf O Hf O O O O Hf Hf Hf O Hf Hf Hf Hf O O O O O O Hf O O O O Hf Hf O O Hf Ba Yb O Ba Yb Ba Ba O O O O O O O Yb Yb O O", "tags": "010000111110011101010010010000100010011011011011111011111011000100110000112111222221222122211122112221212111111212222112121212211211222112112121111111111111111111", "positions_angstrom": [[1.488, 1.186, 7.257], [3.619, 1.419, 10.248], [5.208, 3.607, 6.602], [2.001, 6.512, 8.822], [0.108, 1.765, 7.952], [2.524, 10.424, 7.032], [8.449, 6.489, 13.102], [8.738, 4.895, 13.501], [4.054, 3.327, 11.926], [5.531, 1.06, 12.087], [5.826, 7.068, 15.044], [10.142, 4.735, 8.252], [2.964, 9.984, 8.55], [9.568, 10.261, 10.456], [4.608, 9.603, 10.65], [1.909, 9.938, 16.738], [0.076, 7.246, 5.458], [10.295, 8.064, 15.376], [6.92, 10.474, 6.47], [5.62, 9.157, 13.29], [5.449, 0.636, 6.804], [6.545, 5.991, 6.743], [4.229, 4.934, 11.814], [3.738, 6.014, 6.466], [5.057, 3.62, 8.218], [6.678, 3.996, 10.312], [7.717, 6.801, 5.987], [5.443, 2.107, 6.125], [2.614, 6.814, 5.634], [1.752, 9.341, 6.1], [2.176, 7.217, 10.285], [5.653, 4.68, 9.281], [9.348, 0.839, 7.443], [1.266, 7.563, 7.826], [8.836, 7.808, 10.731], [9.539, 5.99, 7.431], [3.376, 6.123, 8.051], [2.249, 8.082, 12.885], [8.23, 3.732, 10.592], [9.103, 8.836, 6.573], [5.709, 9.958, 11.875], [0.335, 1.738, 9.54], [10.342, 3.314, 7.472], [0.039, 1.499, 12.106], [6.15, 8.645, 14.775], [9.23, 7.217, 6.387], [4.057, 1.727, 11.842], [9.348, 9.175, 14.638], [4.511, 5.286, 10.252], [9.128, 4.471, 9.479], [9.775, 1.356, 10.753], [4.172, 0.146, 9.429], [1.903, 6.868, 11.898], [8.394, 2.121, 10.462], [9.618, 8.871, 13.019], [0.294, 6.632, 11.977], [9.404, 7.437, 12.226], [7.96, 9.428, 8.667], [2.965, 1.047, 12.758], [7.131, 9.677, 11.208], [6.523, 4.466, 6.176], [3.907, 4.44, 6.038], [3.986, 0.092, 6.284], [8.32, 9.265, 10.226], [1.427, 7.761, 6.21], [8.323, 10.082, 7.241], [8.728, 4.142, 12.049], [2.705, 5.482, 12.165], [5.176, 6.732, 6.276], [1.083, 5.178, 8.862], [6.45, 5.825, 8.394], [5.37, 0.556, 8.423], [7.539, 6.884, 20.47], [7.609, 5.744, 18.723], [7.455, 4.228, 22.72], [7.75, 8.959, 14.946], [4.115, 7.306, 20.389], [5.777, 5.532, 20.794], [7.456, 8.009, 24.099], [0.46, 6.762, 22.517], [3.956, 4.234, 22.729], [5.706, 5.344, 23.003], [3.954, 8.012, 24.104], [2.54, 4.251, 17.372], [5.706, 0.1, 23.011], [0.456, 4.233, 22.729], [9.205, 1.463, 24.491], [0.774, 7.963, 18.492], [2.205, 1.468, 24.499], [3.955, 2.764, 24.123], [5.706, 1.465, 24.489], [0.516, 6.978, 20.279], [3.745, 1.632, 20.423], [5.074, 1.837, 16.781], [2.206, 9.16, 24.536], [2.206, 3.912, 24.542], [2.15, 0.3, 20.891], [4.292, 3.383, 19.529], [9.202, 3.908, 24.541], [0.458, 9.487, 22.719], [3.948, 1.514, 22.536], [5.956, 8.102, 20.27], [2.204, 6.717, 24.482], [0.478, 5.276, 19.059], [7.454, 1.51, 22.534], [3.99, 8.59, 18.489], [3.515, 0.667, 18.745], [7.275, 0.327, 18.64], [1.871, 2.774, 20.199], [3.626, 2.993, 16.269], [1.954, 2.169, 15.626], [3.944, 6.763, 22.518], [7.531, 1.397, 20.271], [0.458, 8.01, 24.104], [5.708, 9.156, 24.531], [2.206, 0.106, 23.017], [7.456, 9.483, 22.713], [9.904, 3.148, 17.599], [0.458, 0.42, 18.676], [3.954, 9.487, 22.719], [2.454, 4.463, 19.326], [0.455, 2.763, 24.123], [9.115, 4.17, 19.124], [9.207, 6.713, 24.471], [5.796, 4.626, 18.87], [9.206, 5.344, 23.003], [2.205, 5.35, 23.008], [2.142, 9.511, 18.75], [5.621, 0.821, 20.798], [5.709, 3.91, 24.542], [4.045, 5.981, 18.867], [7.502, 4.382, 14.402], [5.704, 6.716, 24.469], [0.457, 1.515, 22.536], [7.456, 2.761, 24.119], [2.28, 8.193, 20.47], [9.162, 0.25, 20.899], [9.204, 9.153, 24.529], [9.161, 5.466, 20.899], [5.718, 5.078, 14.706], [9.207, 0.1, 23.012], [9.197, 7.948, 20.19], [7.454, 6.756, 22.515], [0.363, 1.368, 20.444], [1.453, 3.19, 13.28], [0.41, 1.341, 16.683], [5.36, 9.22, 16.071], [9.043, 9.106, 17.955], [4.436, 7.147, 16.953], [0.521, 5.636, 16.423], [1.629, 10.01, 11.288], [9.347, 2.696, 20.4], [2.283, 5.69, 20.906], [2.715, 7.073, 15.888], [9.839, 0.086, 15.248], [10.119, 4.693, 14.239], [7.153, 3.185, 19.26], [5.413, 5.0, 16.843], [1.842, 8.689, 15.084], [5.323, 0.065, 17.773], [5.31, 5.548, 12.783], [4.113, 3.914, 14.631]]}, "structure_after_r2SCAN": {"cell_angstrom": [10.5, 10.5, 30.0], "elements": "O O Si Si Si Si O Si O O O Si O O O O O O O O Si Si Si Si O O O O O O O Si O O O O O O Si O Si O O O Si Si Si Si O O Si Si Si O O O Si O O O O O O Si Si Si O O O O O O Hf O O O Hf O Hf O O Hf Hf O Hf O O O O Hf O Hf Hf O O O O O O O O O O O O O O O O Hf O O Hf Hf O Hf O O O O Hf Hf Hf O Hf Hf Hf Hf O O O O O O Hf O O O O Hf Hf O O Hf Ba Yb O Ba Yb Ba Ba O O O O O O O Yb Yb O O", "tags": "010000111110011101010010010000100010011011011011111011111011000100110000112111222221222122211122112221212111111212222112121212211211222112112121111111111111111111", "positions_angstrom": [[1.488, 1.186, 7.257], [3.611, 1.41, 10.245], [5.208, 3.607, 6.602], [2.001, 6.512, 8.822], [0.108, 1.765, 7.952], [2.524, 10.424, 7.032], [8.37, 6.408, 13.018], [8.638, 4.828, 13.478], [4.055, 3.33, 11.864], [5.513, 1.042, 12.077], [5.692, 7.007, 15.033], [10.142, 4.735, 8.252], [2.964, 9.984, 8.55], [9.576, 10.218, 10.441], [4.607, 9.587, 10.629], [1.694, 9.92, 16.682], [0.076, 7.246, 5.458], [10.152, 8.014, 15.321], [6.92, 10.474, 6.47], [5.537, 9.114, 13.26], [5.449, 0.636, 6.804], [6.545, 5.991, 6.743], [4.197, 4.937, 11.794], [3.738, 6.014, 6.466], [5.057, 3.62, 8.218], [6.674, 3.975, 10.29], [7.717, 6.801, 5.987], [5.443, 2.107, 6.125], [2.614, 6.814, 5.634], [1.752, 9.341, 6.1], [2.153, 7.225, 10.275], [5.653, 4.68, 9.281], [9.348, 0.839, 7.443], [1.266, 7.563, 7.826], [8.787, 7.758, 10.678], [9.539, 5.99, 7.431], [3.376, 6.123, 8.051], [2.182, 8.079, 12.855], [8.22, 3.683, 10.568], [9.103, 8.836, 6.573], [5.69, 9.936, 11.867], [0.336, 1.715, 9.538], [10.342, 3.314, 7.472], [0.007, 1.47, 12.098], [6.018, 8.585, 14.757], [9.23, 7.217, 6.387], [4.047, 1.732, 11.84], [9.214, 9.123, 14.582], [4.513, 5.306, 10.24], [9.133, 4.456, 9.482], [9.76, 1.317, 10.736], [4.172, 0.146, 9.429], [1.852, 6.858, 11.877], [8.386, 2.076, 10.389], [9.498, 8.813, 12.967], [0.249, 6.6, 11.945], [9.336, 7.374, 12.178], [7.96, 9.428, 8.667], [2.943, 1.066, 12.753], [7.124, 9.666, 11.212], [6.523, 4.466, 6.176], [3.907, 4.44, 6.038], [3.986, 0.092, 6.284], [8.308, 9.242, 10.226], [1.427, 7.761, 6.21], [8.323, 10.082, 7.241], [8.683, 4.039, 12.046], [2.665, 5.476, 12.128], [5.176, 6.732, 6.276], [1.083, 5.178, 8.862], [6.45, 5.825, 8.394], [5.37, 0.556, 8.423], [7.287, 6.806, 20.358], [7.341, 5.668, 18.616], [7.186, 4.153, 22.595], [7.621, 8.885, 14.909], [3.847, 7.23, 20.303], [5.523, 5.445, 20.696], [7.186, 7.934, 23.974], [0.191, 6.687, 22.392], [3.686, 4.159, 22.604], [5.437, 5.269, 22.878], [3.684, 7.937, 23.98], [2.312, 4.208, 17.29], [5.436, 0.025, 22.887], [0.186, 4.158, 22.604], [8.936, 1.388, 24.367], [0.534, 7.908, 18.409], [1.935, 1.393, 24.374], [3.686, 2.689, 23.998], [5.436, 1.39, 24.364], [0.268, 6.919, 20.182], [3.472, 1.573, 20.316], [4.869, 1.78, 16.726], [1.936, 9.085, 24.411], [1.936, 3.837, 24.417], [1.88, 0.233, 20.773], [4.03, 3.317, 19.433], [8.932, 3.833, 24.416], [0.189, 9.412, 22.594], [3.678, 1.44, 22.411], [5.696, 7.999, 20.152], [1.935, 6.642, 24.358], [0.226, 5.219, 18.993], [7.185, 1.435, 22.409], [3.736, 8.539, 18.408], [3.242, 0.616, 18.648], [7.042, 0.28, 18.548], [1.616, 2.708, 20.094], [3.486, 3.001, 16.212], [1.83, 2.156, 15.56], [3.674, 6.688, 22.394], [7.272, 1.341, 20.176], [0.188, 7.935, 23.979], [5.438, 9.081, 24.406], [1.936, 0.031, 22.892], [7.186, 9.408, 22.588], [9.708, 3.089, 17.548], [0.222, 0.356, 18.587], [3.684, 9.412, 22.594], [2.199, 4.393, 19.234], [0.186, 2.688, 23.999], [8.857, 4.099, 19.032], [8.937, 6.638, 24.346], [5.545, 4.546, 18.819], [8.936, 5.269, 22.878], [1.936, 5.275, 22.883], [1.904, 9.462, 18.703], [5.349, 0.762, 20.651], [5.439, 3.835, 24.417], [3.798, 5.914, 18.778], [7.384, 4.347, 14.374], [5.434, 6.641, 24.345], [0.188, 1.44, 22.412], [7.186, 2.686, 23.995], [2.025, 8.132, 20.383], [8.906, 0.192, 20.782], [8.935, 9.078, 24.404], [8.874, 5.382, 20.788], [5.595, 5.021, 14.694], [8.938, 0.025, 22.887], [8.942, 7.858, 20.085], [7.184, 6.682, 22.39], [0.097, 1.321, 20.339], [1.399, 3.214, 13.252], [0.27, 1.299, 16.604], [5.211, 9.173, 16.035], [8.811, 9.089, 17.891], [4.24, 7.087, 16.917], [0.332, 5.635, 16.404], [1.638, 10.023, 11.297], [9.086, 2.631, 20.299], [2.041, 5.634, 20.794], [2.553, 7.052, 15.82], [9.7, 0.049, 15.152], [10.02, 4.649, 14.224], [6.899, 3.127, 19.188], [5.162, 4.897, 16.767], [1.686, 8.681, 15.036], [5.079, 0.008, 17.754], [5.262, 5.556, 12.772], [3.993, 3.866, 14.536]]}, "run_times": ["melt and quench of 2 cells with the learned potential PET-MAD, 64 runs (162 atoms): 2,030 to 5,521 s each on 4 vCPUs (AMD EPYC, Intel Xeon).", "r²SCAN relaxation in VASP, 128 runs (162 atoms): 865 to 6,816 s each on 16 vCPUs (AMD EPYC, Intel Xeon).", "HSE06 single point in VASP, 4 runs (162 atoms): 1,138 to 2,024 s each on 16 vCPUs (AMD EPYC, Intel Xeon)."]}